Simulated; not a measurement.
{"formula": "CaRh2", "space_group": "Fd-3m", "property": "Raman spectrum", "method": {"name": "harmonic modes at Γ, from force constants by perturbation theory in r²SCAN", "program": "The DFT code, with our own scripts for the modes and their symmetries", "known_error": "In our tests on 8 metals, half of 23 measured Raman lines were met within 2.1%, but three were 13 to 15% off."}, "notes": ["The lines' areas aren't calculated.", "The k-points can move a metal's low modes far: in our tests a denser mesh raised one by half in one metal, and made a large imaginary one real in another.", "The remaining notes are on the crystal's structure and ground state.", "A real form can lie above another if it is made at high pressure or temperature. DFT can also misrank two forms, as r²SCAN puts rutile above anatase, and hcp Co above bcc."], "caution": "Some of these results are doubtful; see the notes after them.", "values": {"lines_allowed_by_symmetry": 1, "strongest_line_cm-1": 224, "strongest_line_percent_of_area": null, "strongest_line_efficiency_1e-9_per_cm_per_sr": null, "total_efficiency_1e-9_per_cm_per_sr": null, "lines": [{"frequency_cm-1": 224, "symmetry": "T2g", "kinetic_energy_and_motion": "Ca 100%"}], "optical_modes_by_where_symmetry_allows_them": {"Raman": "T2g", "infrared": "2T1u", "neither Raman nor infrared": "A2u + Eu + T2u"}}, "structure": {"origin_choice": 2, "cell": {"a": 7.502}, "sites": [["Ca", "8a", 0.125, 0.125, 0.125], ["Rh", "16d", 0.5, 0.5, 0.5]], "relaxed_in": "r²SCAN", "starting_structure": "a calculated one from the Materials Project"}, "ground_state": {"method": "r²SCAN", "program": "dft", "energy_above_hull_meV_per_atom": 7, "magnetic_order": "none"}, "notes_on_the_results": {"notes": ["In r²SCAN the crystal has no gap, so any laser would be in resonance.", "A separate calculation of its harmonic spectrum, by frozen waves, found no imaginary mode at its own wavevectors.", "The remaining notes are on the crystal's structure and ground state.", "The crystal lies 7 meV per atom above another structure of this formula, one built by analogy with a form of Ca₂RhAl₃, in space group P6_3/mmc."]}, "run_times": {"this_property": ["r²SCAN DFPT Γ-point phonons with their ground state (6 atoms, 1,024 k-points): 3.1 min on 16 vCPUs (Intel Xeon)."]}}